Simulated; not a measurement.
{"formula": "Y8Cu", "space_group": "P-62m", "property": "magnetic moments under pressure", "method": {"name": "r²SCAN, from cells of slightly less and more volume with the shape and atoms relaxed, at 0 K", "program": "dft", "known_error": "In our tests of r²SCAN on three strongly magnetic metals, the net moment's fall with pressure was within 12% of the measured one in two of them, but three times too small in YFe₂, and in 29 crystals whose d ln m/d ln V was 1 or more, another meta-GGA found no magnetic order in half, and typically differed by a factor of two in the rest."}, "notes": ["The remaining notes are on the crystal's structure and ground state.", "r²SCAN can give a metal moments that are too large, or that the real one lacks, and can choose the wrong order."], "values": {"log_moment_slope_with_log_volume": 1.28, "hydrostatic_bulk_modulus_GPa": 43.7}, "structure": {"cell": {"a": 9.318, "c": 3.651}, "sites": [["Y", "2c", "1/3", "2/3", 0], ["Y", "3f", 0.2451, 0, 0], ["Y", "3g", 0.6102, 0, 0.5], ["Cu", "1b", 0, 0, 0.5]], "relaxed_in": "r²SCAN", "starting_structure": "a calculated one from the Open Quantum Materials Database"}, "ground_state": {"method": "r²SCAN", "program": "dft", "energy_above_hull_meV_per_atom": 21, "magnetic_order": "antiferromagnetic"}, "notes_on_the_results": {"notes": ["With 2% less and more volume (steps of 0.02 in ln V), and the shape and atoms relaxed, in the same magnetic order, the pressure changes by +0.90 and −0.85 GPa, which is a bulk modulus of 43.7 GPa. Each 1% of volume changes a by 0.34% and c by 0.32%.", "The integral of the spin density's size, which is 0.35 μB per atom, changes by −2.67% when squeezed and by +2.43% when stretched, so d ln m/d ln V is 1.28."]}, "run_times": {"this_property": ["r²SCAN relaxation in a fixed cell, 5 runs (9 atoms, 378 k-points, spin-polarised): from 33 s (1 step) to 73 s (4 steps) on 16 vCPUs (AMD EPYC), summing to 4.0 min."]}}